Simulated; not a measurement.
{"formula": "Ta4Rh5Ir4", "space_group": "I4/m", "property": "optical response and colour of a metal", "method": {"name": "r²SCAN", "program": "dft", "known_error": "In our tests on 21 metals, its reflectance near 633 nm missed the measured one by 4 percentage points in the median, but by 19 to 28 in copper, TiN and AuAl₂, and in an earlier test by 38 in VN."}, "notes": ["The spectrum is that of independent particles, without local fields or spin–orbit coupling. The free electrons' damping isn't calculated, but taken as 0.1 eV. The transitions between bands are smeared by 0.1 eV, and their lifetimes, which would smooth peaks and dips, are left out.", "A reflectance is a flat surface's at normal incidence, and the colour is that of its mirror reflection in daylight. They and ε are means over polarisations. The film is free-standing and has that mean ε, and the sunlight is AM1.5G. The sphere is far smaller than the wavelength, and a value for a range is a mean over photon energy.", "The lowest plasmon is taken as the first energy at which ε₁ rises through zero with an ε₂ under 2, or under 5 if that zero is sharp. The strongest peak of energy loss can lie far higher. Over 8 eV ε₁ often grazes zero, so the plasmon can be many eV wide, and another zero could have counted. Its energy hasn't been tested against measurement."], "values": {"unscreened_plasma_energy_of_free_electrons_eV": 2.92, "least_unscreened_plasma_energy_over_polarisations_eV": 2.79, "polarisation_of_plasmon_and_onset": "along c", "lowest_plasmon_eV": 13.98, "interband_onset_eV": null, "reflectance_percent": {"450 nm": 58, "550 nm": 58, "633 nm": 57, "650 nm": 58}, "permittivity_at_633_nm": {"ε1": 7.4, "ε2": 31}, "interband_ε2": {"0.5 eV": 98, "0.75 eV": 66, "1 eV": 46, "1.25 eV": 41, "1.5 eV": 37, "2 eV": 31, "3 eV": 28, "5 eV": 14}, "colour_CIELAB": {"L*": 81, "a*": 0, "b*": -1, "C*": 1}, "sunlight_absorbed_by_an_opaque_piece_percent": 39, "daylight_through_a_10_nm_film_percent": 13, "width_of_hyperbolic_range_eV": 0.0, "absorption_of_a_small_sphere_in_water_um2_per_um3": {"400 to 700 nm": 8.1, "700 to 1350 nm": 3.5}, "mean_interband_ε2_from_800_to_2500_nm": 53}, "structure": {"cell": {"a": 9.973, "c": 3.932}, "sites": [["Ta", "8h", 0.1348, 0.2295, 0], ["Rh", "2a", 0, 0, 0], ["Rh", "8h", 0.3101, 0.4555, 0], ["Ir", "8h", 0.0898, 0.6181, 0]], "relaxed_in": "r²SCAN", "starting_structure": "a calculated one from the Alexandria database"}, "ground_state": {"method": "r²SCAN", "program": "dft", "energy_above_hull_meV_per_atom": 93, "magnetic_order": "none"}, "notes_on_the_results": {"notes": ["The free electrons' plasma energy is 2.92 eV (2.8 across c and 3.2 along c). The plasmon is given for light polarised along c, where the crystal conducts best. That polarisation's ε₁ first rises through zero at 0.96 eV, but with an ε₂ of 45 that is too damped to count as a plasmon. The lowest zero that is sharp, or has little loss, is the plasmon at 13.98 eV.", "For light polarised along c, the ε₂ of the transitions between bands is already over 1 at 0.3 eV, the lowest energy that is looked at, so no onset is given. A clear window, in which it stays under 1 just above the plasmon, is looked for only where the plasmon lies under 5 eV.", "The absorption of a small sphere of it in water has no strong, clear peak between 0.5 and 5 eV, but rises to 37 μm² per μm³ by 5 eV. The sphere's plasmon needs ε₁ near −3.5 and a small ε₂.", "From 0.60 eV to 0.95 eV, ε₁ is negative for one polarisation and positive for another. But to count as hyperbolic it has to be larger in size than ε₂ in both, and no such range is 0.05 eV wide. Within that stretch it comes nearest at 0.92 eV, where ε is 3.9 + 53i across c and −3.7 + 46i along c."]}, "run_times": {"this_property": ["r²SCAN single point with independent-particle optics (13 atoms, 324 k-points, 162-point k-mesh for the optics, 229 bands, k·p interpolation between the k-points): 4.7 min on 4 vCPUs (Intel Xeon)."]}}